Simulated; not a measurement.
{"formula": "Ni2RhCu3", "space_group": "P2_1/m", "property": "Bader charges", "method": {"name": "r²SCAN, with Bader's analysis of the density", "program": "our DFT code", "known_error": "In our tests on over 100 crystals, our DFT code's and VASP's mean charges of an element differed by 0.01 e in the median, and by about 0.3 e at most, in perchlorates, where our DFT code's match a calculation with all the electrons."}, "notes": ["A Bader charge is not an oxidation state: in a salt it's usually smaller, and in an alloy it also counts how the atoms share the space.", "Our own script averages the atoms' charges, and gives any maximum of the density on a bond between two like atoms of a non-metal or metalloid to those atoms.", "Electrons between the atoms, as in an electride, count as an atom's unless the density has a maximum there.", "The remaining notes are on the crystal's structure and ground state.", "r²SCAN can give a metal moments that are too large, or that the real one lacks, and can choose the wrong order."], "caution": "The crystal's structure or ground state is in some doubt; see the notes after the results.", "values": {"mean_charges_e": {"Ni": 0.02, "Rh": -0.25, "Cu": 0.07}, "mean_basin_volumes_Å3": {"Ni": 11.1, "Rh": 15.0, "Cu": 11.1}}, "structure": {"cell": {"a": 6.032, "b": 2.537, "c": 9.349, "beta": 100.8}, "sites": [["Ni", "2e", 0.033, 0.25, 0.1183], ["Ni", "2e", 0.6408, 0.25, 0.4423], ["Rh", "2e", 0.2729, 0.25, 0.7812], ["Cu", "2e", 0.0446, 0.25, 0.3943], ["Cu", "2e", 0.6584, 0.25, 0.9665], ["Cu", "2e", 0.6682, 0.25, 0.7097]], "relaxed_in": "r²SCAN", "starting_structure": "a calculated one from the Alexandria database"}, "ground_state": {"method": "r²SCAN", "program": "our DFT code", "energy_above_hull_meV_per_atom": 94, "magnetic_order": "ferromagnetic"}, "notes_on_the_results": {"notes": ["The remaining notes are on the crystal's structure and ground state.", "The ground state leaves out spin–orbit coupling, which is strong on Rh, and can change or remove the moments, and with them the order and any gap."]}, "run_times": {"this_property": ["Our DFT code, r²SCAN single point with Bader charges (12 atoms, 624 k-points, spin-polarised): 2.2 min on 16 vCPUs (Intel Xeon)."]}}